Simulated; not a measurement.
{"formula": "ZnInGaO4", "space_group": "R3m", "property": "a dopant's or impurity's charge states, levels and formation energy", "of": {"defect": "Cd on Zn's site"}, "series": ["Guests on Zn's site in ZnInGaO4 (R3m)", "Cd on Zn's site in different crystals"], "results": {"r²SCAN": {"method": {"name": "r²SCAN supercell at one k-point, searched from several starting structures in PBEsol, corrected for its size, and set against HSE06's band edges", "program": "VASP 6.6.1 for the supercells and the alignment of the band edges, and our DFT code for the host's permittivities, gap in HSE06 and competing phases, with our own scripts for the search, the relaxations and the size correction", "known_error": "As it's run here, against 16 measured levels of s and p elements on a site (12 in Si or Ge), this method was 0.09 eV off on average, or 7% of the gap (34% at worst), where guessing mid-gap is 31% off. That passed our mark. It gave no value for 2 more. The tests of the method as it's run here weren't blind: the calculation, and our rules for which values count, were refined after results on those cases had been seen, though nothing was fitted to them. Formation energies were checked only for 8 interstitial 3d metals in Si, and were 0.43 eV (16%) from measured ones on average, and mostly too low.", "formation_energies": "They are VASP's, and aren't shifted to our DFT code's, since no repeat in that code gave one. Only one of the host's elements is set by our DFT code's formation energy of the host. VASP's PAW files here are lighter, and on 247 binary compounds such files' formation energies differed from our DFT code's by 2% on average, but by up to 0.6 eV an ion in oxides."}, "values": {"stable_charges": null, "transition_levels": null, "formation_energy_with_fermi_level_at_valence_band_top_eV": null, "formation_energy_with_fermi_level_in_mid_gap_eV": null}}, "HSE06": {"method": {"name": "HSE06 supercell at one k-point, with the atoms relaxed from where r²SCAN left them after a search in PBEsol, and corrected for its size", "program": "Our DFT code, after the semilocal runs in VASP 6.6.1, with our own scripts for the search, the relaxations and the size correction", "known_error": "As it's run here, against 18 measured levels of s and p elements on a site (13 in Si or Ge), this method was 0.08 eV off on average, or 9% of the gap (36% at worst), and mostly too high, where guessing mid-gap is 32% off. That passed our mark. The tests of the method as it's run here weren't blind: the calculation, and our rules for which values count, were refined after results on those cases had been seen, though nothing was fitted to them."}, "values": {"stable_charges": null, "transition_levels": null}}, "DD-RSH-CAM": {"method": {"name": "DD-RSH-CAM supercell at one k-point, with the atoms relaxed from where r²SCAN left them after a search in PBEsol, and corrected for its size", "program": "Our DFT code, after the semilocal runs in VASP 6.6.1, with our own scripts for the search, the relaxations and the size correction", "known_error": "As it's run here, against 16 measured levels of s and p elements on a site (13 in Si or Ge), this method was 0.10 eV off on average, or 10% of the gap (42% at worst), and mostly too high, where guessing mid-gap is 31% off. That passed our mark. It gave no value for 2 more. The tests of the method as it's run here weren't blind: the calculation, and our rules for which values count, were refined after results on those cases had been seen, though nothing was fitted to them."}, "values": {"stable_charges": null, "transition_levels": null}}}, "agreement": "No functional gave this defect settled charges or levels, so there are none to compare.", "explaining_quantities": {"about": "These are for the first supercell, and the charges that came out stable, except those whose energy is only an estimate. Each functional relaxes from the last one's structure, and stops once it's predicted to gain under 8 meV more (16 in r²SCAN, after its first step), so distances may be a few hundredths of an Å off its own minimum, or still the last one's. One k-point can split bonds that should be equal, by as much as 6% for a soft centre in a narrow gap, and so a splitting of that size doesn't show a real distortion. A guest's move off its site may be false too. Orbitals are Kohn–Sham ones at the supercell's one k-point, which misses the band edges, and count from that functional's own valence-band top with no correction for the cell's charge, so they aren't transition levels. The nearest atoms needn't all be bonded.", "host_band_edges_on_r²SCAN's_structure_with_the_mean_potentials_aligned": {"r²SCAN": {"valence_band_top_eV": 0.0, "conduction_band_bottom_eV": 1.76}, "HSE06": {"valence_band_top_eV": -0.96, "conduction_band_bottom_eV": 2.07}}, "r²SCAN": {"moments_and_shares": "within VASP's atomic spheres", "nearest_atoms_of_the_replaced_atom_Å": {"O": [1.97, 1.99, 1.99, 1.99]}, "by_charge": {"0": {"is_settled": false, "no_atom_moved_in_this_functional": true, "nearest_atoms_Å": {"O": [2.12, 2.17, 2.18, 2.18, 2.47]}, "guest_off_its_site_Å": 0.01, "largest_move_of_a_host_atom_Å": 0.18, "the_cell's_moment_μB": 0, "highest_filled_orbital": {"eV": -0.11, "percent_on_the_guest": 3}, "lowest_empty_orbital": {"eV": 2.71, "percent_on_the_guest": 2}}}}, "HSE06": {"moments_and_shares": "Hirshfeld's and Voronoi's, in our DFT code", "nearest_atoms_of_the_replaced_atom_Å": {"O": [1.98, 2.0, 2.0, 2.0]}, "by_charge": {"+1": {"is_settled": false, "nearest_atoms_Å": {"O": [2.09, 2.15, 2.15, 2.21, 2.42]}, "guest_off_its_site_Å": 0.06, "largest_move_of_a_host_atom_Å": 0.18, "the_cell's_moment_μB": 1, "moment_on_the_guest_μB": 0.05, "highest_filled_orbital": {"eV": -0.13, "percent_on_the_guest": 4}, "lowest_empty_orbital": {"eV": 0.66, "percent_on_the_guest": 8}}, "0": {"is_settled": false, "nearest_atoms_Å": {"O": [2.11, 2.16, 2.16, 2.16, 2.48]}, "guest_off_its_site_Å": 0.01, "largest_move_of_a_host_atom_Å": 0.17, "the_cell's_moment_μB": 0, "highest_filled_orbital": {"eV": -0.1, "percent_on_the_guest": 3}, "lowest_empty_orbital": {"eV": 4.02, "percent_on_the_guest": 2}}}}, "DD-RSH-CAM": {"moments_and_shares": "Hirshfeld's and Voronoi's, in our DFT code", "nearest_atoms_of_the_replaced_atom_Å": {"O": [1.99, 2.0, 2.0, 2.0]}, "by_charge": {"+1": {"is_settled": false, "nearest_atoms_Å": {"O": [2.1, 2.13, 2.13, 2.36, 2.43]}, "guest_off_its_site_Å": 0.16, "largest_move_of_a_host_atom_Å": 0.22, "the_cell's_moment_μB": 1, "moment_on_the_guest_μB": 0.04, "highest_filled_orbital": {"eV": -0.08, "percent_on_the_guest": 5}, "lowest_empty_orbital": {"eV": 3.24, "percent_on_the_guest": 8}}, "0": {"is_settled": false, "nearest_atoms_Å": {"O": [2.11, 2.15, 2.16, 2.16, 2.48]}, "guest_off_its_site_Å": 0.02, "largest_move_of_a_host_atom_Å": 0.16, "the_cell's_moment_μB": 0, "highest_filled_orbital": {"eV": 0.0, "percent_on_the_guest": 7}, "lowest_empty_orbital": {"eV": 5.49, "percent_on_the_guest": 2}}}}}, "structure": {"host": {"relaxed_in": "r²SCAN", "relaxed_by": "our DFT code", "cell": {"a": 3.311, "c": 25.765}, "sites": [["Zn", "3a", 0, 0, 0], ["In", "3a", 0, 0, 0.2157], ["Ga", "3a", 0, 0, 0.4317], ["O", "3a", 0, 0, 0.0977], ["O", "3a", 0, 0, 0.3553], ["O", "3a", 0, 0, 0.5074], ["O", "3a", 0, 0, 0.9235]], "starting_structure": "a calculated one from the Materials Project"}, "defect_in_r²SCAN": {"supercell_vectors_Å": [[-4.966, -8.601, 0.0], [4.966, -8.601, 0.0], [-1.655, -4.779, 8.588]], "the_16_nearest_atoms_from_the_guest_by_charge_Å": {"0, not settled": [["O", -0.01, 0.01, -2.12], ["O", 1.8, -1.04, 0.61], ["O", 0.01, 2.09, 0.62], ["O", -1.8, -1.05, 0.62], ["O", 0.01, 0.0, 2.47], ["Ga", -1.67, -0.96, 2.55], ["Ga", 0.0, 1.93, 2.55], ["Ga", 1.68, -0.97, 2.56], ["Zn", -3.34, 0.0, -0.01], ["Zn", 1.68, 2.89, -0.01], ["Zn", -1.68, 2.89, -0.01], ["Zn", -1.66, -2.9, -0.01], ["Zn", 1.67, -2.9, 0.0], ["Zn", 3.35, 0.0, 0.0], ["In", 1.67, -0.96, -3.06], ["In", 0.0, 1.93, -3.09]]}}}, "notes": {"on all the methods": ["Charges from +2 to −2 were calculated, in a supercell of 63 atoms whose images lie 9.9 Å apart. There, at one mean-value k-point, away from Γ, VASP relaxed 20 defect structures with PBEsol, and then, with r²SCAN, the best at each charge that the defect held. A relaxation stops, often at its first step in the second functional, once it is predicted to gain under 4 meV more in the first or 8 meV in the second (16 after its first step), and that gain is counted. One that runs out of steps may have up to 50 meV left. The size correction (after Kumagai and Oba) uses a static permittivity of 9.4 to 13.0 by axis.", "An electron that might trap itself beside it wasn't sought.", "Only the nearest neighbours are listed, so longer bonds may be left out.", "Every value leaves out spin–orbit coupling, which in r²SCAN narrows the host's gap by 0.02 eV (1%).", "The host was relaxed with its symmetry kept. On a coarser k-mesh that both codes took, VASP's gap with the supercell's PAW files differs from our DFT code's in HSE06 by −0.051 eV (−1.7%), and in DD-RSH-CAM by −0.065 eV (−1.5%). The conduction-band bottom is set by our DFT code's gap, so depths below it from VASP's cells would change by as much against VASP's own.", "DD-RSH-CAM's share of exact exchange comes from the electronic permittivity in r²SCAN, and wasn't made self-consistent. Fitted to the screening in the random-phase approximation on r²SCAN's bands, its inverse range is 1.45 Å⁻¹.", "The search can miss a lower structure. In the quickest 59 settled defects of a random sample, twelve further random starting structures at each charge that they held lowered the least energy at some Fermi level by over 0.1 eV in 8, in r²SCAN's first supercell, and by up to 1.3 eV (26% of that gap). This record's search had no such random structures.", "To scale any error here, 0.1 eV is 3.3% of this crystal's gap in HSE06. The tests and other runs of ours that the methods' notes cite mostly used earlier builds of the programs."], "on r²SCAN": ["The band edges are HSE06's, by our DFT code, 3.0 eV apart, with the top placed by VASP. Aligned by the mean electrostatic potential, HSE06's valence-band top lies 0.96 eV below r²SCAN's, and its conduction-band bottom 0.32 eV above r²SCAN's, whose gap is 1.76 eV with the supercell's settings. Unless it is said below, a deep level stays put while those edges move, so its depth changes by that edge's shift.", "The defect's levels aren't settled, since the search for a trapped hole found, as its lowest, one that has at most a quarter of its orbital on any one atom, and whose depth this method can't give. Such a carrier can still be a small polaron that one atom shares with its neighbours. By r²SCAN or r²SCAN+rVV10, with the self-interaction taken out, most that we examined had over two thirds of their orbital on seven atoms.", "What follows is what came out all the same, and none of it is settled. The states that are counted give no level in the gap.", "At a charge of 0, it has 5 O at 2.12 to 2.47 Å, where Zn had 5 O at 1.97 to 2.52 Å.", "Formation energy, not settled: 0.56 eV with the Fermi level in mid-gap (0.56 eV at the valence-band top and 0.56 eV at the conduction-band bottom), under the conditions of growth that favour the defect most, with chemical potentials, counted from the elements at 0 K, of 0.00 eV for Cd and −0.65 eV for Zn, in equilibrium with solid ZnO from the Materials Project, solid CdIn₂O₄ from the Materials Project and solid In₂O₃ from the Materials Project. These energies put the crystal 22 meV per atom above its competing phases of other formulas, which is within the functional's error, so it is taken as level with them, which narrows the chemical potentials' range or fixes them.", "These further numbers aren't settled. At a charge of +1 the search for a trapped hole found one that is bound by 0.36 eV, but only 17% of it lies on its leading atom. The distortion that traps the hole costs 0.41 eV, so that its light would peak at 2.26 eV.", "The chemical potentials rest on energies at 0 K in r²SCAN, by our DFT code, of the elements, the host and any competing phases, each relaxed within its symmetry and searched for lower magnetic states in small cells. Those phases were picked from lists of known and predicted crystals by earlier calculations and learned potentials' estimates, so one may have been missed. Unmeasured cells that seem to be only the host with a little of the guest weren't counted.", "The formation energy depends only on the difference between the two chemical potentials, and other pairs may give the same."], "on HSE06": ["The defect's levels aren't settled, since the search for a trapped hole found, as its lowest, one that has at most a quarter of its orbital on any one atom, and whose depth this method can't give. Such a carrier can still be a small polaron that one atom shares with its neighbours. By r²SCAN or r²SCAN+rVV10, with the self-interaction taken out, most that we examined had over two thirds of their orbital on seven atoms. What follows is what came out all the same, and none of it is settled.", "Our DFT code then relaxed the perfect cell and two of the defect's structures in HSE06, on the same lattice. The perfect cell's atoms moved by up to 0.01 Å, which gained 0.02 eV, and the defect's structures were given the same moves beforehand. The valence-band top and the gap of 3.06 eV are HSE06's by our DFT code for the crystal's own cell, whose atoms were relaxed likewise, but on a k-mesh and with its symmetry kept. That widened the gap by 0.03 eV.", "At each structure's end our DFT code searched for a lower electronic state, with the net spin free. The atoms were held in that search, so it can miss a state that is lower only once they have moved. For the states that count it found none more than 0.03 eV lower.", "As the Fermi level rises through the gap, the defect's charge goes from +1 to 0. (+1/0) lies 0.05 eV above the valence-band top and 3.01 eV below the conduction-band bottom.", "Counting from the valence-band top, the study from r²SCAN's energies, in HSE06's gap of 3.03 eV on r²SCAN's structure, has no level in the gap.", "At a charge of 0, it has 5 O at 2.11 to 2.48 Å, where Zn had 5 O at 1.98 to 2.52 Å. At a charge of +1, with one unpaired electron and 50% of the atoms' spin on one O, it has 5 O at 2.09 to 2.42 Å, where Zn had 5 O at 1.98 to 2.52 Å.", "The defect's own relaxation in HSE06 gained 0.11 eV at +1 and 0.01 eV at 0. At a charge of +1 the hybrid started from a structure that may spread the hole too far in so polar a crystal, so its level may be deeper."], "on DD-RSH-CAM": ["The defect's levels aren't settled, since the search for a trapped hole found, as its lowest, one that has at most a quarter of its orbital on any one atom, and whose depth this method can't give. Such a carrier can still be a small polaron that one atom shares with its neighbours. By r²SCAN or r²SCAN+rVV10, with the self-interaction taken out, most that we examined had over two thirds of their orbital on seven atoms. What follows is what came out all the same, and none of it is settled.", "Our DFT code then relaxed the perfect cell and two of the defect's structures in DD-RSH-CAM, on the same lattice. The perfect cell's atoms moved by up to 0.02 Å, which gained 0.06 eV, and the defect's structures were given the same moves beforehand. The valence-band top and the gap of 4.49 eV are DD-RSH-CAM's by our DFT code for the crystal's own cell, whose atoms were relaxed likewise, but on a k-mesh and with its symmetry kept. That widened the gap by 0.06 eV. DD-RSH-CAM's share of exact exchange falls from 100% at short range to 24% at long range, which is the inverse of the crystal's electronic permittivity, and is half way between at 0.3 Å.", "At each structure's end our DFT code searched for a lower electronic state, with the net spin free. The atoms were held in that search, so it can miss a state that is lower only once they have moved. For the states that count it found none more than 0.03 eV lower.", "As the Fermi level rises through the gap, the defect's charge goes from +1 to 0. (+1/0) lies 1.17 eV above the valence-band top and 3.32 eV below the conduction-band bottom.", "Counting from the valence-band top, the study from r²SCAN's energies, in HSE06's gap of 3.0 eV, has no level in the gap.", "At a charge of 0, it has 5 O at 2.11 to 2.48 Å, where Zn had 5 O at 1.99 to 2.52 Å. At a charge of +1, with one unpaired electron and 79% of the atoms' spin on one O, it has 5 O at 2.10 to 2.43 Å, where Zn had 5 O at 1.99 to 2.52 Å.", "The defect's own relaxation in DD-RSH-CAM gained 0.57 eV at +1 and 0.01 eV at 0. At a charge of +1 the hybrid started from a structure that may spread the hole too far in so polar a crystal, so its level may be deeper.", "At a charge of +1 the defect can capture an electron from the conduction-band bottom, which frees 3.32 eV. Its luminescence isn't settled, since its levels aren't, so these numbers are only for information. The atoms then move, by 2.9 amu^½ Å in mass-weighted distance, and give 1.22 eV to phonons, so the emission peaks at 2.10 eV. Of that relaxation, 0.31 eV is the correction for the cell's size, mostly for the ions' polarisation beyond it. The motion and its forces are only those within the cell. By the forces that set off that motion, the phonons' mean energy is 45 meV, and so the Huang–Rhys factor is 27. That makes the band 0.55 eV wide at half its height in the cold, and 0.66 eV at 300 K. The two states' parabolas cross 0.91 eV up, which is the classical barrier to capture without light. Any error in DD-RSH-CAM's gap passes into these energies."]}, "run_times": ["HSE06 single point, with a search for lower states, in our DFT code (63 atoms): 171 s on 8 vCPUs (AMD EPYC).", "HSE06 relaxation, with a search for lower states, in our DFT code, 3 runs (63 atoms): 124 to 576 s each on 8 vCPUs (AMD EPYC).", "HSE06 band edges of the host in our DFT code (7 atoms): 11 s on 16 vCPUs (AMD EPYC).", "HSE06 relaxation of the host's own cell in our DFT code (7 atoms): 36 s on 8 vCPUs (AMD EPYC).", "HSE06 band edges of the host in our DFT code (7 atoms): 19 s on 8 vCPUs (AMD EPYC).", "DD-RSH-CAM single point, with a search for lower states, in our DFT code (63 atoms): 296 s on 8 vCPUs (AMD EPYC).", "DD-RSH-CAM relaxation, with a search for lower states, in our DFT code, 3 runs (63 atoms): 214 to 1,095 s each on 8 vCPUs (AMD EPYC, Intel Xeon).", "DD-RSH-CAM band edges of the host in our DFT code (7 atoms): 19 s on 16 vCPUs (AMD EPYC).", "DD-RSH-CAM relaxation of the host's own cell in our DFT code (7 atoms): 60 s on 8 vCPUs (AMD EPYC).", "DD-RSH-CAM band edges of the host in our DFT code (7 atoms): 63 s on 8 vCPUs (Intel Xeon).", "DD-RSH-CAM single point, with a search for lower states, in our DFT code (63 atoms): 14 s on one H200."]}